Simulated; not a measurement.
{"series": "Zn in the voids of amorphous W–N", "what_changes": "the share of N", "about": "These values are gathered from the members' own records, and the series may have further members that aren't given here. A pair of members is compared in the methods that have both. The methods disagree on it if two put it in opposite orders, each by more than any stated margin, and it's otherwise too close to tell if one is within that margin. Signs are counted likewise. A percentage is null where the mean size is within the margin. Agreement between methods doesn't show that they're right.", "quantities": [{"quantity": "the mean solution energy of an extra atom that was put into a void, against its element, in eV", "methods_and_checks": ["Plane-wave PAW DFT, on paths that a learned potential proposed, in cells of 100 to 120 atoms that learned potentials quenched. The other methods are single points on them, and PBEsol's and RPBE's are scaled to their own volumes. This missed its check. It rests on three loose measurements of Cu's activation energy, with a mark of 25% on average. The last probably includes the energy of solution, and our mean top over the element is 58% under it. We found no value that we could use for amorphous Ta–N, Ta–Si–N, Ti–Si–N, W–N or a carbide. In 32 scored cases in metallic glasses the same barrier was on average 53% off, and too low in all. So these single hops' barriers and rates shouldn't be taken for those of long-range diffusion. No solution energy was checked. Sites differ, so in nitrides and carbides a case's mean solution energy has a standard error of about 0.24 eV (34% of its typical size), and its mean barrier one of 0.23 eV (18%). In other hosts those are 0.16 eV (26%) and 0.18 eV (16%)."], "members": [{"member": "amorphous W₄N", "note": "In 1 of 6 places it took a host atom's site.", "PBEsol": 0.55, "RPBE": 0.71}, {"member": "amorphous W₂N", "note": "In 1 of 6 places it took a host atom's site.", "r²SCAN": 0.32, "PBEsol": 0.25, "RPBE": 0.48}, {"member": "amorphous WN", "note": "Its record has doubts on 3 of 6 places.", "PBEsol": 0.77, "RPBE": 1.23}]}, {"quantity": "the mean barrier of the lowest single hop that was found from where it came to rest, in eV", "methods_and_checks": ["Plane-wave PAW DFT, on paths that a learned potential proposed, in cells of 100 to 120 atoms that learned potentials quenched. The other methods are single points on them, and PBEsol's and RPBE's are scaled to their own volumes. This missed its check. It rests on three loose measurements of Cu's activation energy, with a mark of 25% on average. The last probably includes the energy of solution, and our mean top over the element is 58% under it. We found no value that we could use for amorphous Ta–N, Ta–Si–N, Ti–Si–N, W–N or a carbide. In 32 scored cases in metallic glasses the same barrier was on average 53% off, and too low in all. So these single hops' barriers and rates shouldn't be taken for those of long-range diffusion. No solution energy was checked. Sites differ, so in nitrides and carbides a case's mean solution energy has a standard error of about 0.24 eV (34% of its typical size), and its mean barrier one of 0.23 eV (18%). In other hosts those are 0.16 eV (26%) and 0.18 eV (16%)."], "members": [{"member": "amorphous W₄N", "note": "In 1 of 6 places it took a host atom's site.", "r²SCAN": 2.2, "PBEsol": 2.09, "RPBE": 2.0}, {"member": "amorphous W₂N", "note": "In 1 of 6 places it took a host atom's site.", "r²SCAN": 1.47, "PBEsol": 1.48, "RPBE": 1.37}, {"member": "amorphous WN", "note": "Its record has doubts on 3 of 6 places.", "r²SCAN": 1.06, "PBEsol": 1.04, "RPBE": 1.0}], "agreement": {"margin": 0.05, "all methods": {"on_each_member's_sign": {"agree": 3, "disagree": 0}, "on_each_pair's_order": {"agree": 3, "disagree": 0}}, "PBEsol against r²SCAN": {"on_each_member's_sign": {"agree": 3, "disagree": 0}, "on_each_pair's_order": {"agree": 3, "disagree": 0}, "mean_difference": -0.04, "mean_absolute_difference_as_percent_of_the_mean_size": 3.0, "mean_absolute_difference_in_changes_between_members_as_percent_of_their_mean_size": 10.5}, "RPBE against r²SCAN": {"on_each_member's_sign": {"agree": 3, "disagree": 0}, "on_each_pair's_order": {"agree": 3, "disagree": 0}, "mean_difference": -0.12, "mean_absolute_difference_as_percent_of_the_mean_size": 7.6, "mean_absolute_difference_in_changes_between_members_as_percent_of_their_mean_size": 12.3}}}, {"quantity": "the mean energy at that hop's top, against the guest's element, in eV", "methods_and_checks": ["Plane-wave PAW DFT, on paths that a learned potential proposed, in cells of 100 to 120 atoms that learned potentials quenched. The other methods are single points on them, and PBEsol's and RPBE's are scaled to their own volumes. This missed its check. It rests on three loose measurements of Cu's activation energy, with a mark of 25% on average. The last probably includes the energy of solution, and our mean top over the element is 58% under it. We found no value that we could use for amorphous Ta–N, Ta–Si–N, Ti–Si–N, W–N or a carbide. In 32 scored cases in metallic glasses the same barrier was on average 53% off, and too low in all. So these single hops' barriers and rates shouldn't be taken for those of long-range diffusion. No solution energy was checked. Sites differ, so in nitrides and carbides a case's mean solution energy has a standard error of about 0.24 eV (34% of its typical size), and its mean barrier one of 0.23 eV (18%). In other hosts those are 0.16 eV (26%) and 0.18 eV (16%)."], "members": [{"member": "amorphous W₄N", "note": "In 1 of 6 places it took a host atom's site.", "r²SCAN": 2.81, "PBEsol": 2.64, "RPBE": 2.71}, {"member": "amorphous W₂N", "note": "In 1 of 6 places it took a host atom's site.", "r²SCAN": 1.79, "PBEsol": 1.73, "RPBE": 1.86}, {"member": "amorphous WN", "note": "Its record has doubts on 3 of 6 places.", "r²SCAN": 1.99, "PBEsol": 1.8, "RPBE": 2.23}], "agreement": {"margin": 0.05, "all methods": {"on_each_member's_sign": {"agree": 3, "disagree": 0}, "on_each_pair's_order": {"agree": 3, "disagree": 0}}, "PBEsol against r²SCAN": {"on_each_member's_sign": {"agree": 3, "disagree": 0}, "on_each_pair's_order": {"agree": 3, "disagree": 0}, "mean_difference": -0.14, "mean_absolute_difference_as_percent_of_the_mean_size": 6.4, "mean_absolute_difference_in_changes_between_members_as_percent_of_their_mean_size": 12.7}, "RPBE against r²SCAN": {"on_each_member's_sign": {"agree": 3, "disagree": 0}, "on_each_pair's_order": {"agree": 3, "disagree": 0}, "mean_difference": 0.07, "mean_absolute_difference_as_percent_of_the_mean_size": 6.2, "mean_absolute_difference_in_changes_between_members_as_percent_of_their_mean_size": 33.3}}}]}